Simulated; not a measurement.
{"formula": "SrAu2O4", "space_group": "I4_1/a", "property": "Raman spectrum", "method": {"name": "harmonic modes at Γ, from force constants, Born charges and Raman tensors by perturbation theory in r²SCAN, with Placzek's formula for a powder's areas at 532 nm and 300 K, off resonance", "program": "The DFT code, with our own scripts for the modes, their symmetries and their areas", "known_error": "In our tests on 40 insulators, half of 110 measured Raman lines were met within 1.4%, and nine in ten within 7%; the line of largest area was the one that is measured strongest in 8 of 10 crystals (whose spectra we took from memory), and no efficiency was set against a measured one."}, "notes": ["Strongest means of largest area. Widths aren't calculated, and a narrow line may stand taller.", "Only a few kinds of bond are examined in naming a mode's motion, so it may also stretch others.", "The values leave out spin–orbit coupling.", "The remaining notes are on the crystal's structure and ground state.", "In our tests on compounds of Rh, Ir, Pd, Pt or Au with oxygen or a halogen, the gap in r²SCAN was typically 30 to 50% narrower than HSE06's, which may itself be too wide.", "With spin–orbit coupling a gap in r²SCAN is usually too narrow, so it needn't be nearer the real one than the gap without."], "caution": "Some of these results are doubtful; see the notes after them.", "structure": {"origin_choice": 2, "cell": {"a": 6.213, "c": 10.188}, "sites": [["Sr", "4a", 0, 0.25, 0.125], ["Au", "8d", 0, 0, 0.5], ["O", "16f", 0.151, 0.4692, 0.3268]], "relaxed_in": "r²SCAN", "starting_structure": "a measured one from the Crystallography Open Database"}, "values": {"lines_allowed_by_symmetry": 11, "strongest_line_cm-1": 492, "strongest_line_percent_of_area": 68, "strongest_line_efficiency_1e-9_per_cm_per_sr": 1100, "total_efficiency_1e-9_per_cm_per_sr": 1700, "lines": [{"frequency_cm-1": 142, "symmetry": "Eg", "area_percent_of_strongest": 10, "kinetic_energy_and_motion": "Sr 96%"}, {"frequency_cm-1": 143, "symmetry": "Bg", "area_percent_of_strongest": 2, "kinetic_energy_and_motion": "Sr 100%"}, {"frequency_cm-1": 220, "symmetry": "Ag", "area_percent_of_strongest": 3, "kinetic_energy_and_motion": "O 100%"}, {"frequency_cm-1": 256, "symmetry": "Eg", "area_percent_of_strongest": 3, "kinetic_energy_and_motion": "O 97%"}, {"frequency_cm-1": 282, "symmetry": "Bg", "area_percent_of_strongest": 7, "kinetic_energy_and_motion": "O 100%"}, {"frequency_cm-1": 459, "symmetry": "Bg", "area_percent_of_strongest": 4, "kinetic_energy_and_motion": "O 100%; stretches Au–O"}, {"frequency_cm-1": 464, "symmetry": "Eg", "area_percent_of_strongest": 2, "kinetic_energy_and_motion": "O 100%; stretches Au–O"}, {"frequency_cm-1": 492, "symmetry": "Ag", "area_percent_of_strongest": 100, "kinetic_energy_and_motion": "O 100%; stretches Au–O"}, {"frequency_cm-1": 593, "symmetry": "Ag", "area_percent_of_strongest": 5, "kinetic_energy_and_motion": "O 100%; stretches Au–O"}, {"frequency_cm-1": 604, "symmetry": "Eg", "area_percent_of_strongest": 3, "kinetic_energy_and_motion": "O 100%; stretches Au–O"}, {"frequency_cm-1": 624, "symmetry": "Bg", "area_percent_of_strongest": 10, "kinetic_energy_and_motion": "O 100%; stretches Au–O"}], "optical_modes_by_where_symmetry_allows_them": {"Raman": "3Ag + 4Bg + 4Eg", "infrared": "6Au + 6Eu", "neither Raman nor infrared": "6Bu"}, "mean_electronic_permittivity": 5.84}, "ground_state": {"method": "r²SCAN", "program": "dft", "energy_above_hull_meV_per_atom": 0, "magnetic_order": "none"}, "notes_on_the_results": {"notes": ["In the vibration at 492 cm⁻¹, with the largest move of an atom taken as 0.1 Å, the first-order changes of length include +0.05 to +0.06 Å for Au–O (2.01 Å long) and −0.07 to −0.06 Å for Sr–O (2.61 to 2.64 Å long).", "With a least direct gap of only 1.98 eV in r²SCAN, the Raman strengths are rough, and in our test a gap of 1.2 eV gave ZnO the wrong strongest line. They grow fast as a gap narrows, so any error in the gap shows in them, and a laser of 2.33 eV that is near the real gap, or above it, gives other strengths, by resonance.", "A separate calculation of its harmonic spectrum, by frozen waves, found no imaginary mode at its own wavevectors."]}, "run_times": {"this_property": ["r²SCAN DFPT Γ-point phonons, permittivity and Born charges with their ground state (14 atoms, 75 k-points, further k-points of its own for the field's response): 20 s on 16 vCPUs (AMD EPYC).", "r²SCAN DFPT Raman tensors and χ⁽²⁾ with their ground state (14 atoms, 4×4×4 k-mesh, further k-points of its own for the field's response): 41 s on 16 vCPUs (Intel Xeon).", "Together these used 16 vCPU-minutes."]}}